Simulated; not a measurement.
{"material": "a (111) superlattice of perovskite BaTiO₃ and CaTiO₃, with 2 and 2 planes of cations in turn, stress-free", "wanted": "its permittivity, soft modes and gap, as a capacitor's dielectric", "series": ["a (111) superlattice of perovskite BaTiO₃ and CaTiO₃, stress-free: the number of planes of each changes", "a (111) superlattice of perovskite BaTiO₃ and another oxide, with 2 and 2 planes of cations in turn, stress-free: that oxide changes"], "method": "Plane-wave PAW DFT in VASP 6.6.1 (a patched build, r10), at 0 K and without spin, in a neutral periodic cell, Ba₄Ca₄Ti₈O₂₄. It has a cutoff of 600 eV, mostly the GW potentials, a correction for Pulay stress, and 8 k-points, moved a quarter of a step off Γ. The learned potential PET-MAD searched for distortions from 34 shaken starts, and PBEsol relaxed its lowest minimum. Each functional relaxed the atoms and the lattice itself, and went on downhill wherever a vibration at Γ was unstable, alone or with a strain, whose stiffness was taken from the learned potential. So only distortions with this cell's period were tried. Force constants are by central differences: along all 117 directions in PBEsol, and along the soft and polar ones (18 in r²SCAN+rVV10 and 19 in the LDA) in the others, with PBEsol's between the rest. Optical permittivities and Born charges are by perturbation theory, which VASP doesn't have for meta-GGAs. So each permittivity that is labelled r²SCAN+rVV10 has that functional's structure and forces, but PBEsol's optical part and Born charges on that structure. For fields of 1 MV/cm, the atoms are relaxed at fixed strain under the field's forces on their zero-field Born charges, with the symmetry that the field leaves. Gaps are on a finer mesh through Γ. A hybrid's is for the r²SCAN+rVV10 structure, as PBEsol's gap there plus the hybrid's change from it on a coarse mesh. The dielectric-dependent hybrid is PBE0 with its share of exact exchange set to 1 over PBEsol's mean optical permittivity there.", "definitions": "Permittivities are relative and at fixed strain, for one domain with classical ions at 0 K, and have no part from moving walls, hopping defects or carriers. a, b and c are the conventional axes of the ideal perovskite structure, as this cell deforms them. Where it shears them, values along a, b and c are along the three perpendicular directions that lie nearest to them. A mean is a third of the trace. A numerical range is for every force constant being 0.1 eV/Å² stiffer or softer, and a permittivity is given as over a value where a direction that carries a dipole is too flat to resolve. The permittivity between two fields is the change in electric displacement over the change in field, each applied to the relaxed cell. An axis's soft mode is the lowest transverse vibration that gives at least a tenth of the ions' permittivity along it, or else the one that gives most. Where several give about a tenth, a slight change in the forces can change which that is. A negative frequency is an imaginary one. A polar distortion is one that allows a polarisation which the ions on their ideal sites wouldn't, and may be only a dopant's off-centring. Shifts are from the nearest ideal sites, less the anions' mean shift. Their polarisation has no part from the electrons, and includes that of the atoms that move around a dopant or vacancy, which isn't ferroelectricity. Space groups hold within 0.012 Å, and coordinations are Hoppe's effective ones. A cell's framework is the bonds of the cations on Ti's sites, up to 1.3 times each one's mean length. The cell counts as its phase while it keeps most of the ideal framework's bonds, gains few others, and keeps roughly its shape, so it may be tilted, distorted, or rebuilt around a dopant.", "known_errors": ["Against measurements, where the first method is judged by marks that were set beforehand. In these checks alone, a cell with any polar distortion counts as having a 1/ε of 0, since none of the measured crystals is ferroelectric.", "1/ε of titanates and KTaO₃ at room temperature, in r²SCAN+rVV10, PBEsol and the LDA: 5 values are off by a mean 46%, 61% and 32%, or with signs −43%, −61% and −12% (mark 20%). That misses. Scored again afterwards, with each polar cell's own permittivity: 5 values are off by a mean 36%, 42% and 32%, or with signs −33%, −41% and −12%.", "1/ε of rutile, titanates and BaZrO₃ under 50 K, in r²SCAN+rVV10, PBEsol and the LDA: 6 values are off by a mean 32%, 49% and 31%, or with signs −27%, −49% and −2.7% (mark 20%). That misses.", "1/ε between undoped oxides or their axes, in r²SCAN+rVV10, PBEsol and the LDA: 20 changes are off by 23%, 24% and 26% of their mean size (mark 50%); the sign is right in 20, 20 and 20 of 20 (mark 80%). That passes. Scored again afterwards, with each polar cell's own permittivity: 20 changes are off by 24%, 26% and 26% of their mean size; the sign is right in 20, 19 and 20 of 20.", "Whether a crystal, alloy or strained film is ferroelectric when cold, in r²SCAN+rVV10, PBEsol and the LDA: it's right in 17, 15 and 17 of 19 (mark 80%). That passes.", "SrTiO₃'s permittivity between ±1 MV/cm at room temperature, from a fit that is probably extrapolated, and which of two directions in rutile a field lowers more, in r²SCAN+rVV10, PBEsol and the LDA: 1 value is off by 39%, 54% and 17%, or with signs 39%, 54% and 17% (mark 30%); the sign is right in 1, 1 and 1 of 1 (mark 100%). That misses.", "Undoped oxides' soft modes at room temperature, in r²SCAN+rVV10, PBEsol and the LDA: 11 values are off by a mean 17%, 27% and 15%, or with signs −14%, −27% and −9% (mark 15%). That misses.", "Undoped oxides' lattice constants at room temperature, in r²SCAN+rVV10, PBEsol and the LDA: 12 values are off by a mean 0.2%, 0.3% and 1.2%, or with signs −0.2%, −0.3% and −1.2% (mark 0.5%). That passes.", "Undoped oxides' optical permittivity, which for the first method is PBEsol's on its structure, in r²SCAN+rVV10, PBEsol and the LDA: 7 values are off by a mean 15%, 16% and 15%, or with signs 15%, 16% and 15% (mark 10%). That misses.", "Undoped oxides' gaps, mostly optical ones, in HSE06, the dielectric-dependent hybrid, r²SCAN+rVV10, PBEsol and the LDA: 18 values are off by a mean 8%, 6%, 29%, 42% and 40%, or with signs −2.6%, 3.0%, −29%, −42% and −40% (mark 10%); 11 changes are off by 38%, 20%, 38%, 48% and 43% of their mean size (mark 50%); the sign is right in 10, 11, 10, 9 and 10 of 11 (mark 80%). That passes.", "No superlattice has a check against measurements.", "A ferroelectric cell's permittivity is that of one frozen domain. So a dopant or strain that makes it more polar can lower it here, and yet raise it at room temperature, by bringing the Curie point nearer. No such permittivity has a check against measurements.", "A finer k-mesh moved a soft mode's force constant by up to 0.1 eV/Å² in rutile, anatase and SrTiO₃, which is about 3% of a permittivity of 100, and 30% of one of 1,000. Equivalent axes can differ by as much. Four cases were repeated whole on finer meshes, which moved their gaps by under 1%.", "In the first 63 repeats in Quantum ESPRESSO, with other potentials, PBEsol's 1/ε differed by a median 3%. Soft crystals differed more: KTaO₃'s permittivity was about 330 here and 2,500 there, and BaO's 109 and 75.", "The learned potential slightly favours polar forms. Of the first 135 cells that were searched again from another seed, two ended lower, by 1 and 4 meV per formula unit. "], "doubts": ["Some of these results are doubtful; see the notes after them."], "static_permittivity_normal_to_the_layers": {"r²SCAN+rVV10": 50.5, "PBEsol": 46.2, "LDA": 63.3}, "static_permittivity_along_a_b_c": {"r²SCAN+rVV10": [73.5, 73.5, 73.5], "PBEsol": [68.0, 68.0, 68.0], "LDA": [77.7, 77.7, 77.7]}, "mean_static_permittivity": {"r²SCAN+rVV10": 73.5, "PBEsol": 68.0, "LDA": 77.7}, "principal_static_permittivities": {"r²SCAN+rVV10": [50.5, 85.1, 85.1], "PBEsol": [46.2, 79.0, 79.0], "LDA": [63.3, 84.8, 84.8]}, "optical_permittivity_along_a_b_c": {"PBEsol on the r²SCAN+rVV10 structure": [6.05, 6.05, 6.05], "PBEsol": [6.01, 6.01, 6.01], "LDA": [6.2, 6.2, 6.2]}, "normal to the layers": {"static_permittivity's_numerical_range": {"r²SCAN+rVV10": [49.2, 52.0], "PBEsol": [45.1, 47.3], "LDA": [61.4, 65.4]}, "permittivity_between_fields_of_±1_MV_per_cm": {"r²SCAN+rVV10": 51.6, "PBEsol": 46.9, "LDA": 68.0}, "polarisation_gained_in_each_field_uC_per_cm2": {"r²SCAN+rVV10": [4.97, 3.98], "PBEsol": [4.48, 3.66], "LDA": [7.03, 4.82]}, "energy_stored_in_each_field_J_per_cm3": {"r²SCAN+rVV10": [2.56, 1.94], "PBEsol": [2.33, 1.76], "LDA": [3.84, 2.3]}}, "soft_mode_along_a_b_c_per_cm": {"r²SCAN+rVV10": [168, 168, 168], "PBEsol": [164, 164, 164], "LDA": [176, 176, 176]}, "its_share_of_the_ions'_permittivity": {"r²SCAN+rVV10": [0.22, 0.22, 0.22], "PBEsol": [0.12, 0.12, 0.12], "LDA": [0.21, 0.21, 0.21]}, "the_cell's_lowest_and_highest_optical_vibration_per_cm": {"PBEsol": [93, 799]}, "gap_eV": {"r²SCAN+rVV10": 2.83, "PBEsol": 2.49, "LDA": 2.38, "HSE06": 3.96, "dielectric-dependent hybrid": 3.93}, "dielectric-dependent_hybrid's_share_of_exact_exchange": 0.165, "space_group": {"r²SCAN+rVV10": "R3, with a polar distortion", "PBEsol": "R3, with a polar distortion", "LDA": "R3, with a polar distortion"}, "a_b_c_A": {"r²SCAN+rVV10": [3.919, 3.918, 3.919], "PBEsol": [3.911, 3.911, 3.911], "LDA": [3.871, 3.871, 3.871]}, "angles_deg": {"r²SCAN+rVV10": [89.9, 89.9, 89.9], "PBEsol": [89.8, 89.8, 89.8], "LDA": [90.0, 90.0, 90.0]}, "volume_per_formula_unit_A3": {"r²SCAN+rVV10": 60.17, "PBEsol": 59.84, "LDA": 57.99}, "mean_polar_shift_of_Ti_along_a_b_c_A": {"r²SCAN+rVV10": [-0.09, -0.089, -0.09], "PBEsol": [-0.096, -0.096, -0.096], "LDA": [-0.077, -0.077, -0.077]}, "polarisation_of_the_ions'_shifts_by_formal_charges_uC_per_cm2": {"r²SCAN+rVV10": 25.1, "PBEsol": 27.8, "LDA": 23.6}, "mean_angle_at_the_anions_that_join_octahedra_deg": {"r²SCAN+rVV10": 165.4, "PBEsol": 164.5, "LDA": 164.9}, "what_explains_them_in_r²SCAN+rVV10": {"by_element": {"Ba": {"mean_bond_A": 2.788, "shortest_bond_A": 2.685, "coordination": 11.6, "largest_shift_A": 0.09, "mean_PBEsol_born_charge_along_a_b_c_e": [2.76, 2.76, 2.76]}, "Ca": {"mean_bond_A": 2.578, "shortest_bond_A": 2.456, "coordination": 8.4, "largest_shift_A": 0.26, "mean_PBEsol_born_charge_along_a_b_c_e": [2.55, 2.55, 2.55]}, "Ti": {"mean_bond_A": 1.949, "shortest_bond_A": 1.87, "coordination": 5.5, "largest_shift_A": 0.22, "mean_PBEsol_born_charge_along_a_b_c_e": [6.46, 6.46, 6.46]}, "O": {"largest_shift_A": 0.33, "mean_PBEsol_born_charge_along_a_b_c_e": [-3.04, -3.04, -3.04]}}, "framework's_bonds": {"ideal": 48, "lost": 0, "new": 0}, "valence_edge": {"over_the_mean_potential_at_the_oxygen_cores_eV": 122.04, "elements'_shares": {"O": 0.98}}, "conduction_edge": {"over_the_mean_potential_at_the_oxygen_cores_eV": 124.87, "elements'_shares": {"Ti": 0.9, "O": 0.08}}}, "changes": {"from": "perovskite BaTiO₃, stress-free", "1000 over the mean static permittivity": {"r²SCAN+rVV10": -6.9, "PBEsol": -3.2, "LDA": 1.7, "methods_agree_on_the_sign": "no"}, "the gap, in eV": {"r²SCAN+rVV10": 0.08, "PBEsol": 0.17, "LDA": 0.25, "HSE06": 0.09, "dielectric-dependent hybrid": 0.05, "methods_agree_on_the_sign": "yes"}}, "r²SCAN+rVV10_structure": {"cell_A": [[3.916, -3.916, 0.0], [3.926, 3.925, 7.842], [-3.916, -3.916, 7.832]], "fractional_positions": {"Ba": "0.5000 0.9965 0.5012; 0.5000 0.2486 0.7505; 0.0000 0.9965 0.0012; 0.0000 0.2486 0.2505", "Ca": "0.0000 0.4836 0.5054; 0.9999 0.7284 0.7572; 0.5000 0.4836 0.0054; 0.4999 0.7284 0.2572", "Ti": "0.0000 0.1113 0.6295; 0.0000 0.3723 0.8759; 0.5000 0.1113 0.1295; 0.5000 0.3723 0.3759; 0.5000 0.6183 0.6272; 0.4999 0.8575 0.8808; 0.0000 0.6183 0.1272; 0.9999 0.8575 0.3808", "O": "0.0153 0.0019 0.5009; 0.2401 0.0019 0.7563; 0.9849 0.2627 0.7446; 0.7447 0.0019 0.7410; 0.5153 0.0019 0.0009; 0.2447 0.0019 0.2410; 0.7401 0.0019 0.2563; 0.4849 0.2627 0.2446; 0.2558 0.2627 0.5039; 0.7594 0.2627 0.4888; 0.5566 0.5129 0.4941; 0.2194 0.5128 0.7182; 0.7241 0.5128 0.7748; 0.4421 0.7503 0.7522; 0.2594 0.2627 0.9888; 0.0566 0.5129 0.9941; 0.2241 0.5128 0.2748; 0.9421 0.7503 0.2522; 0.2755 0.7504 0.4698; 0.7558 0.2627 0.0039; 0.7194 0.5128 0.2182; 0.7824 0.7504 0.5277; 0.2824 0.7504 0.0277; 0.7755 0.7504 0.9698"}}, "notes_on_the_results": {"doubts": ["In r²SCAN+rVV10, PBEsol and the LDA the cell is polar, so its permittivity may be a frozen ferroelectric's, and far from that at room temperature."]}, "run_times": ["a search with the learned potential PET-MAD, 3 runs (20 to 40 atoms): 81 to 151 s each on 16 vCPUs (AMD EPYC, Intel Xeon).", "PBEsol relaxation in VASP, 2 runs (40 atoms): 279 to 353 s each on 32 vCPUs (AMD EPYC).", "PBEsol forces on displaced atoms in VASP, 7 runs (40 atoms): 1,325 to 2,577 s each on 32 vCPUs (AMD EPYC, Intel Xeon).", "r²SCAN+rVV10 relaxation in VASP (40 atoms): 940 s on 32 vCPUs (AMD EPYC).", "PBEsol permittivity and Born charges by perturbation theory in VASP, 2 runs (40 atoms): 2,266 to 3,492 s each on 32 vCPUs (Intel Xeon).", "r²SCAN+rVV10 forces on displaced atoms in VASP, 6 runs (40 atoms): 690 to 1,268 s each on 32 vCPUs (AMD EPYC, Intel Xeon).", "r²SCAN+rVV10 relaxation under constant forces in VASP, 2 runs (40 atoms): 1,286 to 1,683 s each on 32 vCPUs (AMD EPYC).", "r²SCAN+rVV10 levels on a fine mesh in VASP (40 atoms): 839 s on 32 vCPUs (AMD EPYC).", "PBEsol relaxation under constant forces in VASP, 2 runs (40 atoms): 263 to 288 s each on 32 vCPUs (Intel Xeon).", "PBEsol levels on a fine mesh in VASP, 2 runs (40 atoms): 490 to 625 s each on 32 vCPUs (AMD EPYC).", "LDA relaxation in VASP (40 atoms): 487 s on 32 vCPUs (Intel Xeon).", "LDA forces on displaced atoms in VASP, 3 runs (40 atoms): 509 to 1,459 s each on 32 vCPUs (AMD EPYC, Intel Xeon).", "LDA permittivity and Born charges by perturbation theory in VASP (40 atoms): 1,934 s on 32 vCPUs (AMD EPYC).", "LDA relaxation under constant forces in VASP, 2 runs (40 atoms): 328 to 453 s each on 32 vCPUs (AMD EPYC, Intel Xeon).", "LDA levels on a fine mesh in VASP (40 atoms): 505 s on 32 vCPUs (AMD EPYC).", "HSE06 single point in VASP, 3 runs (20 to 40 atoms): 410 to 1,090 s each on 32 vCPUs (AMD EPYC, Intel Xeon).", "dielectric-dependent hybrid single point in VASP (40 atoms): 901 s on 32 vCPUs (Intel Xeon).", "PBEsol relaxation in VASP, 6 runs (20 atoms): 103 to 265 s each on 16 vCPUs (AMD EPYC, Intel Xeon).", "PBEsol forces on displaced atoms in VASP, 4 runs (20 atoms): 582 to 845 s each on 16 vCPUs (AMD EPYC).", "r²SCAN+rVV10 relaxation in VASP, 2 runs (20 atoms): 628 to 630 s each on 16 vCPUs (AMD EPYC).", "PBEsol permittivity and Born charges by perturbation theory in VASP, 2 runs (20 atoms): 872 to 1,120 s each on 16 vCPUs (AMD EPYC, Intel Xeon).", "r²SCAN+rVV10 forces on displaced atoms in VASP, 5 runs (20 atoms): 498 to 1,066 s each on 16 vCPUs (AMD EPYC, Intel Xeon).", "LDA relaxation in VASP, 2 runs (20 atoms): 141 to 174 s each on 16 vCPUs (AMD EPYC, Intel Xeon).", "LDA forces on displaced atoms in VASP, 3 runs (20 atoms): 151 to 623 s each on 16 vCPUs (AMD EPYC).", "PBEsol levels on a fine mesh in VASP, 2 runs (20 atoms): 107 to 291 s each on 16 vCPUs (AMD EPYC, Intel Xeon)."]}